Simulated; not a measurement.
{"formula": "Ca8P5Cl", "space_group": "I-4", "property": "spin–orbit splittings at the band edges", "method": {"name": "r²SCAN with spin–orbit coupling", "program": "dft", "known_error": "In our tests on 11 semiconductors with no atom heavier than tellurium, r²SCAN's split-off energies were typically 5% under the measured ones (in Carrier and Wei, arXiv:cond-mat/0403409), while its gaps are usually too narrow, and its spin splittings have had only one test against measurement (Sakano et al., arXiv:1205.3005)."}, "notes": ["The bands, and so the gap, were made self-consistent with spin–orbit coupling, with no atom moved.", "The remaining notes are on the crystal's structure and ground state.", "The gap in r²SCAN is typically 20 to 30% too narrow, by our tests."], "structure": {"cell": {"a": 8.742, "c": 8.741}, "sites": [["Ca", "8g", 0.0705, 0.1719, 0.3069], ["Ca", "8g", 0.0707, 0.3093, 0.9288], ["P", "2a", 0, 0, 0], ["P", "8g", 0.1335, 0.2488, 0.6186], ["Cl", "2c", 0, 0.5, 0.25]], "relaxed_in": "r²SCAN", "starting_structure": "a calculated one from the Alexandria database"}, "values": {"r²SCAN_gap_without_the_coupling_eV": 1.98, "r²SCAN_gap_with_the_coupling_eV": 1.96, "valence_top_at": "Γ", "conduction_bottom_at": "Γ", "valence_spin_splitting_meV": 0, "valence_spin_splitting_coefficient_α_eV_Å": "under 0.05", "conduction_spin_splitting_meV": 0, "conduction_spin_splitting_coefficient_α_eV_Å": "under 0.05"}, "ground_state": {"method": "r²SCAN", "program": "dft", "energy_above_hull_meV_per_atom": 0, "magnetic_order": "none"}, "notes_on_the_results": {"notes": ["Without the coupling, the valence edge at Γ has three levels within 238 meV. With it, the second pair of levels there lies 27 meV lower than the first, and the third 255 meV lower. The closest fit to one threefold level has a split-off energy of 44 meV. That doesn't count as a value, since unrelated levels can fit so small an energy by chance.", "Without the coupling, the conduction edge isn't a threefold level that lies clear of the other bands, so it gets no split-off energy.", "Spins at the valence edge: the band's two branches lie within 1 meV of each other. Near Γ they have no splitting that is linear in k, or one with a coefficient under 0.05 eV Å.", "Spins at the conduction edge: the band's two branches lie within 1 meV of each other. Near Γ they have no splitting that is linear in k, or one with a coefficient under 0.05 eV Å."]}, "run_times": {"this_property": ["r²SCAN+SOC single point with band energies (14 atoms, 3×3×3 k-mesh, with a search for the band edges over many further k-points): 26 s on 16 vCPUs (AMD EPYC)."]}}